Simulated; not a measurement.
{"formula": "Mg3GeI8", "space_group": "R-3m", "property": "electric field gradients and quadrupole couplings", "method": {"name": "r²SCAN+rVV10", "program": "dft", "known_error": "These runs use's own PAW data, which differ from the ground state's."}, "notes": ["The gradients are for atoms at rest. Vzz is the tensor's principal value of largest size. A coupling is the size of eQVzz/h, for the isotope's tabulated quadrupole moment Q (Stone, IAEA, INDC(NDS)-0833, 2021). A site's number counts its element's sites in the structure's order.", "Spin–orbit coupling is left out, which can move the gradients at and beside I. In our tests it moved some heavy elements' by next to nothing, and Bi's in Bi₂Se₃ by over half.", "The remaining notes are on the crystal's structure and ground state.", "The gap of a halide in r²SCAN+rVV10 is typically 25 to 35% too narrow, by our tests."], "values": {"sites": {"Mg": {"Vzz_1e21_V_per_m2": -0.043, "asymmetry": 0.54, "isotope": "25Mg", "quadrupole_coupling_size_MHz": 0.208, "highest_NQR_line_MHz": 0.059}, "Ge": {"Vzz_1e21_V_per_m2": 0.043, "asymmetry": 0.0, "isotope": "73Ge", "quadrupole_coupling_size_MHz": 0.202, "highest_NQR_line_MHz": 0.034}, "I1": {"Vzz_1e21_V_per_m2": -5.54, "asymmetry": 0.0, "Vzz_axis": "along c", "isotope": "127I", "quadrupole_coupling_size_MHz": 92.1, "highest_NQR_line_MHz": 27.6}, "I2": {"Vzz_1e21_V_per_m2": 9.01, "asymmetry": 0.65, "Vzz_axis": "towards a neighbouring Ge", "isotope": "127I", "quadrupole_coupling_size_MHz": 150, "highest_NQR_line_MHz": 42.0}}}, "structure": {"cell": {"a": 8.356, "c": 20.709}, "sites": [["Mg", "9d", 0.5, 0, 0.5], ["Ge", "3b", 0, 0, 0.5], ["I", "6c", 0, 0, 0.247], ["I", "18h", 0.1634, 0.8366, 0.085]], "relaxed_in": "r²SCAN+rVV10", "starting_structure": "a calculated one from the Alexandria database"}, "ground_state": {"method": "r²SCAN+rVV10", "program": "dft", "energy_above_hull_meV_per_atom": 3, "magnetic_order": "none"}, "notes_on_the_results": {"notes": ["By Löwdin's projections in the DFT code, I1's p orbital along the axis of Vzz holds 1.90 electrons, and the two across it 1.87 each on average; I2's p orbital along the axis of Vzz holds 1.72 electrons, and the two across it 1.87 each on average. These counts move charge from anions to cations, so they compare only between sites with like neighbours, and to about 0.03 electron. In our tests an imbalance of under 0.2 electron followed the gradient poorly.", "The remaining notes are on the crystal's structure and ground state.", "The crystal's relaxation began in space group C2/m with 12 atoms in the primitive cell, and ended within 0.03 Å of the higher symmetry of space group R-3m."]}, "run_times": {"this_property": ["r²SCAN+rVV10 single point with electric field gradients (12 atoms, 120 k-points): 32 s on 4 vCPUs (Intel Xeon).", "r²SCAN+rVV10 single point (12 atoms, 120 k-points): 24 s on 16 vCPUs (Intel Xeon).", "Together these used 8.5 vCPU-minutes."]}}